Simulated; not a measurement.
{"material": "A monolayer of PbTe, of SnS's type", "series": ["A monolayer of PbTe: the biaxial strain changes", "A monolayer of PbTe: the strain along x (with y held) changes", "A monolayer of PbTe: the strain along y (with x held) changes", "Monolayers of SnS's type, with X and Te: the element X changes", "Monolayers of SnS's type, with Pb and X: the element X changes", "Monolayers of SnS's type, with X and Te above, Pb and Te below: the element X changes", "Monolayers of SnS's type, with Pb and X above, Pb and Te below: the element X changes"], "method": "Plane-wave PAW DFT in VASP, with static nuclei and a dipole correction, for a free-standing layer. It's relaxed in r²SCAN+rVV10 at 500 eV and 10×10 k-points, and everything is relaxed again in each of r²SCAN, PBEsol and LDA. The polar form's lattice is relaxed. HSE06 gives single points on the r²SCAN+rVV10 structures, at 350 eV and 8×8 k-points. Levels are generalised Kohn–Sham ones, on the mesh and the lines of symmetry, or for HSE06 on its mesh and at the main method's edges and valleys. Spin–orbit coupling is left out unless it's named, and starts with spin were tried in r²SCAN+rVV10. The layer's type of structure is assumed, and it may never have been made in that form. The polar form is tested by shaking it and relaxing it again without symmetry, in one cell. A reversal is the same in every cell, on the polar form's lattice. Its path is a climbing-image elastic band without symmetry, by way of the lowest of several forms that lie midway between the polarities. Any other of those that lies under that band's top gets a band too, and the lowest top, to within 1%, is the barrier. It's tested for a lower way beside it, by its curvatures or, if it's a midway form, by a shake. HSE06's barrier is only the highest of its energies at the summits and wells of r²SCAN+rVV10's path, and not its own saddle's. Real layers switch by nuclei and moving walls, so the barrier gives no coercive field or Curie temperature. The FFT grids are set by hand, so that compared runs share them, and VASP warns wherever one is under its accurate size.", "definitions": "The layer has two puckered planes, in a rectangular cell of 4 atoms. Its polar shift is the metals' along x (armchair), against the chalcogens that they face across the layer. The polarisation is the dipole per area, from Berry phases on the straight way from no shift, and the effective charge is a metal's share of that dipole over the shift.", "known_errors": ["Against measurements, r²SCAN+rVV10's mean absolute error, as a share of their mean, is 0.4% for lattice constants (16 values; 8% in changes between like cases, with 15 of 16 the right way; mark met); 21% for polar displacements in the types of NbOI₂ and CuInP₂S₆ (8 values, mostly too low; 33% in changes between like cases, with 5 of 5 the right way; mark missed); 5% for the metals' pairing in NbOI₂'s type (3 values, mostly too high; 16% in changes between like cases, with 3 of 3 the right way; mark met); and it's right on whether one cell is polar, antipolar or centred for 17 of 17 compounds (mark met). The marks are our own, and were set beforehand. Nearly all those measurements are of bulk crystals, and some at room temperature. They don't include the lattices of SnS, SnSe, GeS or GeSe, on which the methods differ far more.", "Polarisations and barriers weren't checked against measurements. In an early sample of these monolayers, r²SCAN+rVV10's barriers differ from the RPA's by 4.6% (4 cases, mostly above, and 8% at worst). A barrier depends steeply on the lattice. Repeats with other shakes and four times the search found no lower form, and moved the relaxed barriers by up to 0.2 meV a cell in SnS, GeSe and In₂Se₃, and 2.5 meV (0.9%) in CuInP₂S₆.", "In an early sample, Quantum ESPRESSO differs from VASP by 0.1% (2 cases, mostly below, and 0.8% at worst) in the polarisation, and 3.0% (2 cases, and 47% at worst) in the barrier. Each such percentage is the sum of the differences' sizes over the sum of the values'. A later case can differ by more than the sample's worst.", "Band edges and gaps weren't checked against measurements. These methods' gaps, HSE06's included, are usually under a free layer's quasiparticle gap.", "That coupling would move an edge on those atoms by tenths of an eV, and usually narrow the gap."], "verdict": {"r²SCAN+rVV10": "It has no polar well of 0.1 meV a cell or more.", "r²SCAN": "It has no polar well of 0.1 meV a cell or more.", "PBEsol": "It has no polar well of 0.1 meV a cell or more.", "LDA": "It has no polar well of 0.1 meV a cell or more.", "methods_agree_on_whether_it_has_a_stable_polar_form": "yes"}, "form_relaxed_from_a_polar_start": {"r²SCAN+rVV10": {"lattice_A": [4.607, 4.607], "thickness_A": 3.28, "polar_shift_A": 0.002}, "r²SCAN": {"lattice_A": [4.631, 4.632], "thickness_A": 3.26, "polar_shift_A": 0.002}, "PBEsol": {"lattice_A": [4.554, 4.553], "thickness_A": 3.32, "polar_shift_A": 0.0}, "LDA": {"lattice_A": [4.513, 4.513], "thickness_A": 3.29, "polar_shift_A": 0.0}, "r²SCAN+rVV10_bonds_A": ["Pb: 1 Te at 3.00, 4 Te at 3.27"], "gap_eV": {"r²SCAN+rVV10": 1.515, "r²SCAN": 1.549, "PBEsol": 1.149, "LDA": 1.069, "HSE06": 1.678}, "valence_and_conduction_edges_against_the_vacuum_above_eV": {"r²SCAN+rVV10": [-4.673, -3.158], "r²SCAN": [-4.693, -3.145], "PBEsol": [-4.494, -3.345], "LDA": [-4.593, -3.524], "HSE06": [-4.785, -3.107]}, "their_places": {"r²SCAN+rVV10": ["0.83 of the way from Γ to X", "0.89 of the way from Γ to X"], "HSE06": ["0.83 of the way from Γ to Y", "0.89 of the way from Γ to Y"]}}, "other_forms'_energies_on_that_lattice_meV_per_cell": {"with no polar shift": {"r²SCAN+rVV10": 0.02, "r²SCAN": 0.0, "PBEsol": 0.0, "LDA": 0.0}, "with the cell's two metals shifted opposite ways": {"r²SCAN+rVV10": "relaxes to no shift", "r²SCAN": "relaxes to no shift", "PBEsol": "relaxes to no shift", "LDA": "relaxes to no shift"}, "relaxed from a start with the two planes slid opposite ways, and the metals close together between the chalcogens": {"r²SCAN+rVV10": "relaxes to no shift", "r²SCAN": "relaxes to no shift", "PBEsol": "relaxes to no shift", "LDA": "relaxes to no shift"}}, "other_forms'_energies_on_their_own_lattices_meV_per_cell": {"with no polar shift": {"r²SCAN+rVV10": 0.0, "r²SCAN": 0.0, "PBEsol": 0.0, "LDA": 0.0}, "with the shift along the diagonal": {"r²SCAN+rVV10": "relaxes to no shift", "r²SCAN": "relaxes to no shift", "PBEsol": "relaxes to no shift", "LDA": "relaxes to no shift"}}, "other_forms_in_larger_cells": {"search": "The learned potential PET-MAD relaxed 96 shaken starts in cells of 1×1, 2×1, 1×2, 3×1 and 2×2, on the polar form's lattice. It found no other form lower than 10 meV an atom above the polar one."}, "r²SCAN+rVV10_structure_relaxed_from_a_polar_start": {"cell_A": [[4.607, 0.0, 0.0], [0.0, 4.607, 0.0], [0.0, 0.0, 18.0]], "fractional_positions": {"Pb": "0.0412 0.0000 0.5757; 0.5412 0.5000 0.4243", "Te": "0.5407 0.5000 0.5911; 0.0407 0.0000 0.4089"}}, "run_times": ["r²SCAN+rVV10 relaxation in VASP (4 atoms): 481 s on 32 vCPUs (Intel Xeon).", "r²SCAN+rVV10 relaxation in VASP, 5 runs (4 atoms): 210 to 1,481 s each on 16 vCPUs (AMD EPYC, Intel Xeon).", "r²SCAN+rVV10 single point and bands in VASP (4 atoms): 109 s on 32 vCPUs (AMD EPYC).", "r²SCAN+rVV10 relaxation in VASP, 2 runs (4 atoms): 99 to 100 s each on 8 vCPUs (AMD EPYC).", "r²SCAN relaxation in VASP, 6 runs (4 atoms): 113 to 1,253 s each on 16 vCPUs (AMD EPYC, Intel Xeon).", "r²SCAN single point and bands in VASP (4 atoms): 152 s on 32 vCPUs (AMD EPYC).", "r²SCAN relaxation in VASP (4 atoms): 77 s on 8 vCPUs (AMD EPYC).", "PBEsol relaxation in VASP, 6 runs (4 atoms): 41 to 662 s each on 8 vCPUs (AMD EPYC, Intel Xeon).", "PBEsol single point and bands in VASP (4 atoms): 135 s on 16 vCPUs (AMD EPYC).", "PBEsol single point and bands with spin–orbit coupling in VASP (4 atoms): 221 s on 32 vCPUs (AMD EPYC).", "PBEsol relaxation in VASP (4 atoms): 239 s on 16 vCPUs (AMD EPYC).", "LDA relaxation in VASP, 6 runs (4 atoms): 27 to 656 s each on 8 vCPUs (AMD EPYC, Intel Xeon).", "LDA single point and bands in VASP (4 atoms): 70 s on 16 vCPUs (AMD EPYC).", "LDA relaxation in VASP (4 atoms): 312 s on 16 vCPUs (AMD EPYC).", "HSE06 single point in VASP (4 atoms): 1,176 s on 32 vCPUs (AMD EPYC).", "r²SCAN+rVV10 single points with spin in VASP (4 atoms): 419 s on 16 vCPUs (AMD EPYC).", "a search for other forms with the learned potential PET-MAD (16 atoms): 45 s on 16 vCPUs (AMD EPYC)."]}